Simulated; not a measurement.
{"formula": "C6H4KN3O3S", "space_group": "P2_12_12_1", "property": "point defect", "of": {"defect": "C vacancy", "site": ["C", "4a", 0.171, 0.0924, 0.5124]}, "method": {"name": "r²SCAN+rVV10 supercell at one k-point, searched from several starting structures in PBEsol, corrected for its size, and set against HSE06's band edges", "program": "VASP 6.6.1, with our DFT code for the band edges and the permittivity, and pydefect 0.10.1 for the correction"}, "notes": ["Only the nearest neighbours are listed, so longer bonds may be left out.", "The remaining notes are on the crystal's structure and ground state.", "The gap in r²SCAN+rVV10 is typically 20 to 30% too narrow, by our tests."], "caution": "Some of these results are doubtful; see the notes after them.", "structure": {"cell": {"a": 5.38, "b": 7.858, "c": 19.03}, "sites": [["K", "4a", 0.0093, 0.1745, 0.2321], ["C", "4a", 0.0596, 0.5358, 0.4512], ["C", "4a", 0.0687, 0.0471, 0.9275], ["C", "4a", 0.1023, 0.5866, 0.52], ["C", "4a", 0.1565, 0.9455, 0.0648], ["C", "4a", 0.171, 0.0924, 0.5124], ["C", "4a", 0.2146, 0.0412, 0.4437], ["O", "4a", 0.0187, 0.795, 0.6597], ["O", "4a", 0.2173, 0.053, 0.7981], ["O", "4a", 0.2291, 0.5256, 0.6791], ["N", "4a", 0.0953, 0.6789, 0.8274], ["N", "4a", 0.094, 0.1436, 0.6518], ["N", "4a", 0.1913, 0.8947, 0.1357], ["H", "4a", 0.0034, 0.1627, 0.5249], ["H", "4a", 0.0805, 0.0687, 0.4028], ["H", "4a", 0.1933, 0.5668, 0.4105], ["H", "4a", 0.2691, 0.6577, 0.5326], ["S", "4a", 0.0047, 0.1092, 0.8397]], "relaxed_in": "r²SCAN+rVV10", "starting_structure": "a measured one from the Crystallography Open Database"}, "values": {"stable_charges": null, "transition_levels": null, "formation_energy_with_fermi_level_at_valence_band_top_eV": null, "formation_energy_with_fermi_level_in_mid_gap_eV": null}, "ground_state": {"method": "r²SCAN+rVV10", "program": "our DFT code", "energy_above_hull_meV_per_atom": 306, "magnetic_order": "none"}, "notes_on_the_results": {"notes": ["Charges from +2 to −2 were calculated, in a supercell of 144 atoms whose images lie 9.5 Å apart. There, at one mean-value k-point, away from Γ, VASP relaxed twelve defect structures with PBEsol, and then, with r²SCAN+rVV10, the best at each charge that the defect held. A relaxation stops, often at its first step in the second functional, once it is predicted to gain under 4 meV more in the first or 8 meV in the second, and that gain is counted. One that runs out of steps may have up to 50 meV left. The size correction (after Kumagai and Oba) uses a static permittivity of 3.7 to 5.2 by axis. Of two sites it is on the one that is lowest at a charge of 0, by 0.00 eV in PBEsol. Its other charges were started only there, and on another site its levels may differ. Of the six sites that C has, only three were calculated.", "The band edges are HSE06's, by our DFT code, 4.4 eV apart. Aligned by the mean electrostatic potential, HSE06's valence-band top lies 0.38 eV below r²SCAN+rVV10's, and its conduction-band bottom 0.47 eV above r²SCAN+rVV10's, whose gap is 3.57 eV with the supercell's settings. Unless it is said below, a deep level stays put while those edges move, so its depth changes by that edge's shift.", "The defect's levels aren't settled, since at a charge of +2, −1 and −2 a run didn't finish or didn't settle.", "The study goes on without counting those runs of the defect, so none of the numbers below is settled. That leaves no calculated state at a charge of −1 and −2, though one there may be stable. It may lie far lower, so any formation energy below may be far too high, and any charge beyond those that were calculated is a guess. As the Fermi level rises through the gap, the defect's charge goes from +1 to 0. (+1/0) lies 0.45 eV above the valence-band top and 3.96 eV below the conduction-band bottom.", "At a charge of 0, one H atom nearby moves 1.8 Å, and then has 1 C at 1.09 Å, while one other H atom moves 1.7 Å, and 3 atoms have between them formed 1 C–H bond of 1.09 Å and 1 C–C bond of 1.51 Å. At a charge of +1, with one unpaired electron and 40% of the atoms' spin on two C, one H atom nearby moves 1.9 Å, and then has 1 C at 1.10 Å, while one other H atom moves 1.7 Å, and 3 atoms have between them formed 1 C–H bond of 1.10 Å and 1 C–C bond of 1.51 Å.", "Formation energy, not settled: 0.98 eV with the Fermi level in mid-gap (0.53 eV at the valence-band top and 0.98 eV at the conduction-band bottom), with a chemical potential, counted from the element at 0 K, of 0.00 eV for C, in equilibrium with elemental C and solid C₃H₆N₆. By these energies the crystal can't form from H₂, N₂ and O₂ at 1000 K and 1 bar (−0.71 eV for H, −1.03 eV for N and −1.10 eV for O), so, of the growths that its competing phases allow, the one that needs the least of those gases is taken, whether or not it is the best. These energies put the crystal 303 meV per atom above its competing phases of other formulas, so it is taken as level with them, which narrows the chemical potentials' range or fixes them.", "At a charge of +1 the defect can capture an electron from the conduction-band bottom, which frees 3.96 eV. Its luminescence isn't settled, since its levels aren't, so these numbers are only for information. The atoms then move, by 3.3 amu^½ Å in mass-weighted distance, and give 0.52 eV to phonons, so the emission peaks at 3.45 eV. Of that relaxation, 0.17 eV is the correction for the cell's size, mostly for the ions' polarisation beyond it. The motion and its forces are only those within the cell. By the forces that set off that motion, the phonons' mean energy is 119 meV, and so the Huang–Rhys factor is 4.4. That makes the band 0.58 eV wide at half its height in the cold, and 0.59 eV at 300 K. The two states' parabolas cross 5.7 eV up, which is the classical barrier to capture without light. Any error in HSE06's gap passes into these energies.", "At a charge of +2, −1 and −2 at least one starting structure didn't settle, or rearranged the whole cell, and is left out. It didn't settle on every site, so a lower one may have been missed."], "on_the_method": {"known_error": "This sort of defect wasn't checked systematically, but donors' levels deeper than 0.1 eV were 0.4 eV from measured ones on average, and anion vacancies' 0.6 eV; formation energies were 0.5 eV off for Schottky and Frenkel pairs, nearly all in halides, and a like calculation of neutral oxygen vacancies was 0.8 eV off."}}, "run_times": {"this_property": ["Our DFT code, r²SCAN single point, 2 runs (72 atoms): 16 s (12 k-points) and 21 s (48 k-points) on 16 vCPUs (AMD EPYC).", "Our DFT code, r²SCAN single point with band energies, 4 runs (72 atoms): from 18 s (12 k-points, bands at 10 k-points) to 34 s (12 k-points, bands at 36 k-points) on 16 vCPUs (AMD EPYC), summing to 1.7 min.", "Our DFT code, HSE06 single point (72 atoms, 8 k-points): 2.2 min on 32 vCPUs (AMD EPYC).", "Our DFT code, r²SCAN DFPT Γ-point phonons, permittivity and Born charges with their ground state (72 atoms, 12 k-points, further k-points of its own for the field's response): 4.6 min on 16 vCPUs (AMD EPYC).", "pydefect, finite-size charge corrections, 9 runs: 2 to 4 s each on 4 vCPUs, summing to 26 s.", "Its runs, timed or not, include those on the perfect crystal, and any on an element, but not those behind its hull of competing phases."]}}